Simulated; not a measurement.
{"formula": "Ca6PtAg5", "space_group": "Cmmm", "property": "orbital make-up of the electronic states", "method": {"name": "r²SCAN, with Löwdin's projections of the states", "program": "our DFT code", "known_error": "In our tests on 61 crystals, our DFT code and VASP agreed within 0.05 eV on a centre and 1 point on a share nine times in ten, but another choice of orbitals often changes a share by 10 to 60% of itself, and typically moves a centre by 0.1 eV, or by 0.3 for an early metal's d and 0.7 for a metal's p."}, "notes": ["Our DFT code projects the states on free atoms' orbitals, made orthogonal by Löwdin's method, and our own script averages over energy, so counts and shares are approximate.", "A shell's centre is the mean energy of the middle 80% of its filled states, over all its element's atoms, and its marks are the means around their 10% and 90% points. Its count includes its share of the bonds, so a formally empty shell has one too.", "Energies are from the Fermi level, and states are counted down to −12 eV. A shell may have gaps between its marks, so its centre is a mean and needn't be a level. Weight in a distant band can pull a mark far out, and the centre too.", "Densities of states are of both spins, and are converged to about 5%, except beside narrow peaks and in dips. Those at the Fermi level are averaged over about 0.1 eV, so beside a steep edge they take in its tail.", "The empty d shell of Ca is projected on for the shares, and not for the counts.", "The d shell of Ca is wide enough to take in part of the neighbours' states, so its weight at the Fermi level can be too high.", "These states are calculated without spin–orbit coupling, which would split Pt 5d."], "caution": "Some of these results are doubtful; see the notes after them.", "values": {"filled_shells": {"Pt 5d": {"electrons_per_atom": 9.5, "centre_eV": -2.89, "lower_mark_eV": -3.3, "upper_mark_eV": -2.3}, "Ag 4d": {"electrons_per_atom": 9.9, "centre_eV": -5.12, "lower_mark_eV": -5.4, "upper_mark_eV": -4.8}}, "states_at_the_fermi_level_per_eV_per_atom": 0.71, "mean_states_per_eV_per_atom_in_ranges_from_the_fermi_level": {"−1.5 to 0 eV": 0.32, "−0.3 to 0 eV": 0.52, "0 to 0.3 eV": 0.75, "0 to 1.5 eV": 0.6}, "shares_at_the_fermi_level_percent": {"Ca 3d": 55, "Ag 4d": 2, "Pt 5d": 1, "the rest": 42}, "states_at_the_fermi_level_per_eV_per_atom_of_its_element": {"Ca 3d": 0.79, "Pt 5d": 0.12, "Ag 4d": 0.029}}, "structure": {"cell": {"a": 5.145, "b": 15.463, "c": 7.292}, "sites": [["Ca", "4k", 0, 0, 0.2368], ["Ca", "8n", 0, 0.34, 0.2442], ["Pt", "2b", 0.5, 0, 0], ["Ag", "2c", 0.5, 0, 0.5], ["Ag", "4i", 0, 0.1746, 0], ["Ag", "4j", 0, 0.169, 0.5]], "relaxed_in": "r²SCAN", "starting_structure": "a calculated one from the Alexandria database"}, "ground_state": {"method": "r²SCAN", "program": "our DFT code", "energy_above_hull_meV_per_atom": 32, "magnetic_order": "none"}, "notes_on_the_results": {"notes": ["Within 1.5 eV of the Fermi level the density of states, per eV and atom and averaged over about 0.1 eV, is highest (0.76) at +0.10 eV. Within 1.5 eV of the Fermi level it is lowest (0.22) at −1.05 eV.", "The rest of the states lies in shells that aren't named, such as most elements' outer s, or in no orbital, as between the atoms. At the Fermi level it is so large that the named shells are a poor description. Most metals' empty p shells aren't projected on, so their neighbours' counts and shares take in part of that weight."]}, "run_times": {"this_property": ["Our DFT code, r²SCAN single point with density of states, 2 runs (12 atoms, 245 k-points, 1,764-point k-mesh for the density of states): 45 to 51 s each on 16 vCPUs (AMD EPYC).", "Of these, the runs added for the analysis of the shells (methods run: r²SCAN) used 14 vCPU-minutes.", "Of these, the runs added for the analysis of the Fermi level (methods run: r²SCAN) used 12 vCPU-minutes.", "A calculation may also rest on runs that weren't added for it."]}}